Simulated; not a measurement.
{"defect": "Cl in place of O", "place": "2.1 Å from the electrode's outer plane at interface 1", "stack": "amorphous ZrO₂ between TiN(001) electrodes with 5.2 more O per nm²", "series": ["Cl in place of O, in a stack of amorphous ZrO₂ between TiN(001) electrodes with 5.2 more O per nm², by its depth", "Impurities in place of O at interface 1, in a stack of amorphous ZrO₂ between TiN(001) electrodes with 5.2 more O per nm², by the element", "Cl in place of O at the interface, for amorphous ZrO₂ between electrodes, by the electrode"], "model": "The clean cell has 298 atoms and an area of 116 Å², with sides of 10.8 and 10.8 Å. It repeats the electrode and the oxide with no vacuum, so it's a shorted capacitor with two interfaces, whose outer planes of metal are 19.7 Å apart. The electrode is 5 atomic planes of rock-salt TiN(001). It has r²SCAN's lattice. The oxide has 6 O atoms beyond its formula for each interface. So thin a glass lies partly in layers along the electrodes. The learned potential PET-MAD melted the oxide and cooled it over 19 ps to its bulk's density, with springs that kept the electrode whole and the layers from mixing. r²SCAN took the lowest of 3 such stacks, tried 28 local disturbances on it (none of the last round lowered it by over 0.06 eV), and relaxed its atoms and period. It is one model, and a real interface has many structures. A barrier comes from a straight line through the oxide's inner potentials, extended towards the metal, though in a glass they can bend. ", "method": "Plane-wave PAW DFT, with waves that fade out about a cutoff of 510 eV and end at 561, a shifted 2×2×1 k-mesh and 0.2 eV of Gaussian smearing, extrapolated to none. The meta-GGA r²SCAN relaxed all the atoms. The screened hybrid HSE06, the meta-GGA LAK and the GGA PBEsol are single points on its structures. Each functional's last run had a search for lower electronic states, and a free spin unless a note says otherwise. A hybrid gives the oxide the widest gap of these, and is the least suited to the metal. The learned potential PET-MAD relaxed 14 starts at this site. r²SCAN relaxed 3 of the resulting forms. Before r²SCAN's lowest form was chosen, another learned potential relaxed 64 distortions of the best so far, which gave no new form to try. The lattice is the clean stack's. Every formation energy includes r²SCAN's step to a 4×4×1 mesh, which is +0.06 eV. The oxide's band edges are its bulk's in the same functional, lined up by the potential at its inner atoms. A glass's lie in the tails of its bands. The cell is neutral, so any charge on the defect comes from the electrodes, whose Fermi level sets it. Every value is for this cell's 8.6 × 10¹³ defects per cm², with no correction to a lone defect. Inside the oxide that density favours smaller charges, lowers a positive defect's levels and raises a negative one's. No value has vibrations or temperature.", "known_errors": "Against 10 measured barriers for electrons, in stacks with stoichiometric interfaces, HSE06 was 1.34 eV off on average (42% of their size), mostly too low. That failed our check, as it did no better between like cases than predicting no change. Against 8 measured barriers for electrons, in stacks with oxidised interfaces, HSE06 was 0.80 eV off on average (25% of their size), mostly too low. That failed our check, as it did no better between like cases than predicting no change. A defect's shift of the barrier had the measured sign in 9 of 9 cases in HSE06, as a median over sites, though 7 of those medians were under 0.1 eV. No formation energy or size of a shift was checked. Where this model's barriers differ from a real gate's, a defect inside the oxide can take another charge there, and its energy differs by about its charge times that. In r²SCAN, doubling the cell's area (at one k-point) lowered the formation energies of charged defects inside the oxide by 0.07 to 0.21 eV in HfO₂ (four cases, averaging 3.5% of their mean size) and by 0.4 to 0.5 eV in SiO₂ (three, 23%). It moved two in amorphous Al₂O₃ by −0.1 and +0.7 eV, the second of which had rebuilt the small cell's glass, and two at an interface by up to 0.06 eV. A harder search, from other random starts, agreed within 0.02 eV in 22 of 23 sampled cases, and lowered one O vacancy in a glass by 1.4 eV (23%). Both used only PET-MAD. Further starts from another learned potential lowered 5 of 50 cases by over 0.1 eV, by a median of 0.4 eV (19%) and up to 4.8, and the method says whether this case had those. No search annealed, so a lower form can still be missed, above all in a glass.", "notes": ["In r²SCAN the bonding also changed over 5 Å from the defect (Zr140–O268, Zr140–O160, O165–Zr187 and Zr183–O259), which is particular to this model, and the bands' shifts include that dipole.", "The barrier's shift is this form's, and not the defect's in general. In r²SCAN another form, in which no atom has left its site, is 0.04 eV higher, and at this cell's density shifts it by −0.07 eV instead of −0.34."], "conventions": "A formation energy exchanges atoms with Cl₂ molecules and O₂ molecules. Edges and peaks count from the Fermi level, and the near atoms' places from the defect, with z rising through the oxide from interface 1 to 2. The barrier runs from the Fermi level to the oxide's conduction edge. The bands' shift fades towards a far electrode because the two are shorted. The barrier's shift follows that of the bands back to the nearer interface, and a positive one raises the electrode's effective work function. A peak is one in the density of Kohn–Sham states on the oxide's atoms near the defect, between −5 and +2.8 eV, and isn't a charge transition level. An orbital of both spins that lay wholly on those atoms would count as two states.", "the_site_in_the_clean_stack_in_r²SCAN": [{"atom": "O202", "bonds_angstrom": ["Ti 1.87", "Zr 2.12", "Zr 2.19"], "bader_charge": -1.25}], "formation_energy_eV": {"HSE06": 3.33, "LAK": 3.22, "r²SCAN": 3.15, "PBEsol": 2.92}, "electron_barrier_of_the_clean_interface_eV": {"HSE06": 2.13, "LAK": 1.77, "r²SCAN": 1.78, "PBEsol": 1.55}, "shift_of_that_barrier_eV": {"HSE06": -0.38, "LAK": -0.34, "r²SCAN": -0.34, "PBEsol": -0.31}, "agreement_of_the_functionals": {"formation_energy": "the same sign in all, with a spread of 0.41 eV, or 13% of its mean size", "shift_of_the_barrier": "the same sign in all, with a spread of 0.07 eV, or 20% of its mean size"}, "relaxed_structure": {"r²SCAN": {"bonds_angstrom": {"Cl299": {"Ti125": 2.35, "Zr170": 2.53}}, "new_bonds_between_host_atoms_angstrom": {"Zr140–O268": 2.28, "O144–Zr258": 2.16, "Zr258–O292": 2.28}, "broken_bonds_angstrom": {"N122–Zr258": 3.86, "Zr140–O160": 3.07, "O165–Zr187": 3.04, "Zr183–O259": 2.97, "Zr258–O291": 3.55}, "largest_move_of_a_host_atom_angstrom": {"within 5 Å": 1.42, "beyond": 0.68}, "near_atoms_angstrom": {"Cl299": [0.0, 0.0, 0.0], "Ti125": [0.26, -0.14, -2.34], "Zr170": [1.6, -0.96, 1.7], "O211": [0.61, 1.03, 2.41], "O291": [-2.22, 1.65, -0.25], "O176": [-0.55, -1.85, 2.03], "N122": [-1.84, -0.57, -2.28], "N114": [-0.14, 1.94, -2.3], "O252": [2.07, 2.41, -0.13], "Zr258": [-2.47, -1.47, 1.42], "O287": [-1.69, -2.72, -0.2], "N121": [0.7, -2.22, -2.26], "O288": [2.8, -1.64, -0.15], "O223": [-2.35, 0.4, 2.22], "N113": [2.32, 0.26, -2.3], "Ti126": [-2.25, 1.53, -1.98], "Zr175": [0.67, 3.06, 1.36]}}}, "other_minima_without_the_electronic_search": {"r²SCAN": [{"eV_higher": 0.04, "bonded_to": "two Zr and one Ti"}]}, "electrons": {"HSE06": {"oxide_edges_nearest_the_defect_in_the_clean_stack_eV": {"valence": -2.94, "conduction": 2.13}, "those_edges_as_the_layer_of_defects_shifts_them_eV": {"valence": -3.23, "conduction": 1.84}, "peaks_that_it_adds_in_that_gap": "none found", "bader_electrons_gained_by_the_electrode": 0.3, "bader_charges": {"Cl299": -0.68, "Ti125": 1.99, "Zr170": 2.67}, "their_changes_from_the_clean_stack": {"Ti125": -0.12, "Zr170": -0.06}, "spin_on_the_near_atoms_muB": 0.0, "shift_of_the_oxide's_bands_eV_by_distance_from_that_interface": {"5 Å": -0.28, "7 Å": -0.28, "10 Å": -0.15, "13 Å": -0.14, "16 Å": -0.12}}, "LAK": {"oxide_edges_nearest_the_defect_in_the_clean_stack_eV": {"valence": -2.33, "conduction": 1.77}, "those_edges_as_the_layer_of_defects_shifts_them_eV": {"valence": -2.59, "conduction": 1.5}, "peaks_that_it_adds_in_that_gap": "none found", "bader_electrons_gained_by_the_electrode": 0.29, "bader_charges": {"Cl299": -0.7, "Ti125": 2.0, "Zr170": 2.66}, "their_changes_from_the_clean_stack": {"Ti125": -0.11, "Zr170": -0.05}, "spin_on_the_near_atoms_muB": 0.0, "shift_of_the_oxide's_bands_eV_by_distance_from_that_interface": {"5 Å": -0.26, "7 Å": -0.25, "10 Å": -0.14, "13 Å": -0.13, "16 Å": -0.1}}, "r²SCAN": {"oxide_edges_nearest_the_defect_in_the_clean_stack_eV": {"valence": -2.21, "conduction": 1.78}, "those_edges_as_the_layer_of_defects_shifts_them_eV": {"valence": -2.47, "conduction": 1.52}, "peaks_that_it_adds_in_that_gap": "none found", "bader_electrons_gained_by_the_electrode": 0.28, "bader_charges": {"Cl299": -0.68, "Ti125": 1.93, "Zr170": 2.62}, "their_changes_from_the_clean_stack": {"Ti125": -0.11, "Zr170": -0.05}, "spin_on_the_near_atoms_muB": 0.0, "shift_of_the_oxide's_bands_eV_by_distance_from_that_interface": {"5 Å": -0.24, "7 Å": -0.25, "10 Å": -0.14, "13 Å": -0.12, "16 Å": -0.1}}, "PBEsol": {"oxide_edges_nearest_the_defect_in_the_clean_stack_eV": {"valence": -1.93, "conduction": 1.55}, "those_edges_as_the_layer_of_defects_shifts_them_eV": {"valence": -2.16, "conduction": 1.32}, "peaks_that_it_adds_in_that_gap": "none found", "bader_electrons_gained_by_the_electrode": 0.26, "bader_charges": {"Cl299": -0.64, "Ti125": 1.82, "Zr170": 2.51}, "their_changes_from_the_clean_stack": {"Ti125": -0.12, "Zr170": -0.06}, "spin_on_the_near_atoms_muB": 0.0, "shift_of_the_oxide's_bands_eV_by_distance_from_that_interface": {"5 Å": -0.21, "7 Å": -0.22, "10 Å": -0.12, "13 Å": -0.11, "16 Å": -0.09}}}, "run_times": ["search of the defect's forms with the learned potential PET-MAD (298 atoms): 256 s on 16 vCPUs (AMD EPYC).", "relaxation with r²SCAN, 5 runs (298 atoms): 122 to 2,025 s each on 16 vCPUs (AMD EPYC, AMD EPYC 9755, Intel Xeon).", "single point with r²SCAN, 4 runs (298 atoms): 236 to 1,104 s each on 32 vCPUs (AMD EPYC, Intel Xeon).", "relaxations with a learned potential, and not DFT (298 atoms): 13 s on one shared H100.", "single point with HSE06 (298 atoms): 178 s on one H200.", "run in the DFT code that needed a larger machine (298 atoms): 6,252 s on 60 vCPUs (Intel Xeon).", "single point with HSE06 (298 atoms): 205 s on one H100.", "single point with LAK, 2 runs (298 atoms): 547 to 867 s each on 32 vCPUs (AMD EPYC, Intel Xeon).", "single point with PBEsol, 2 runs (298 atoms): 448 to 825 s each on 32 vCPUs (AMD EPYC, Intel Xeon)."]}